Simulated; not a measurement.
{"formula": "Y2Zn2Al3", "space_group": "Cmcm", "property": "plasma frequency and Fermi velocity", "method": {"name": "r²SCAN", "program": "The DFT code and BoltzTraP2 26.3.1", "known_error": "In our tests on 28 metals, its plasma frequencies missed the measured ones by 13% in the median and were mostly too high, most of all in the magnets Fe and FeSn, at 1.7 and 2.6 times the measured."}, "notes": ["BoltzTraP2 interpolated the bands from 864 irreducible k-points. The sums over the Fermi surface are at 300 K, without spin–orbit coupling. The plasma frequency is Drude's, unscreened. All electrons are taken to have one mean free path λ, which isn't calculated. Correlations that make electrons heavier are left out."], "structure": {"cell": {"a": 4.34, "b": 18.795, "c": 6.948}, "sites": [["Y", "4c", 0, 0.0478, 0.25], ["Y", "4c", 0, 0.8409, 0.25], ["Zn", "8f", 0, 0.3136, 0.5637], ["Al", "4c", 0, 0.2222, 0.25], ["Al", "8f", 0, 0.4383, 0.0689]], "relaxed_in": "r²SCAN", "starting_structure": "a calculated one from the Alexandria database"}, "values": {"plasma_frequency_eV": 3.32, "rms_fermi_velocity_1e5_m_per_s": 5.18, "resistivity_times_mean_free_path_1e-16_ohm_m2": 24.8, "lowest_plasma_frequency_eV": 2.48, "highest_plasma_frequency_eV": 4.33, "resistivity_times_mean_free_path_along_best_axis_1e-16_ohm_m2": 15.3, "resistivity_times_mean_free_path_along_worst_axis_1e-16_ohm_m2": 42.9}, "ground_state": {"method": "r²SCAN", "program": "dft", "energy_above_hull_meV_per_atom": 51, "magnetic_order": "none"}, "notes_on_the_results": {"notes": ["The plasma frequency is 4.33 eV along a, 2.87 along c and 2.48 along b, with a root mean square of 3.32. On their own k-mesh, these sums have 0.32 states per eV and atom at the Fermi level.", "The resistivity times λ is 15.3 × 10⁻¹⁶ Ω m² along a, 31.2 along c and 42.9 along b, with a harmonic mean of 24.8."]}, "run_times": {"this_property": ["r²SCAN single point with band energies, 7 runs (14 atoms, 162 k-points): from 10 s (bands at 62 k-points) to 30 s (bands at 864 k-points) on 16 vCPUs, summing to 1.9 min.", "BoltzTraP2, band interpolation and Boltzmann transport, 4 runs (14 atoms, 8 bands): from 4 s (62 irreducible k-points) to 7 s (864 irreducible k-points) on 4 vCPUs (AMD EPYC), summing to 19 s.", "Together these used 32 vCPU-minutes."]}}